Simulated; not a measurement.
{"formula": "Mg3(BO3)2", "space_group": "Pnnm", "property": "point defect", "of": {"defect": "C on O's site", "site": ["O", "4g", 0.2508, 0.6793, 0]}, "method": {"name": "HSE06 supercell at one k-point, with the atoms held where r²SCAN left them after a search in PBEsol, and corrected for its size", "program": "VASP 6.6.1, with our DFT code for the band gap and the permittivities, and pydefect 0.10.1 for the correction"}, "notes": ["The remaining notes are on the crystal's structure and ground state.", "The gap in r²SCAN is typically 20 to 30% too narrow, by our tests."], "caution": "Some of these results are doubtful; see the notes after them.", "values": {"host_band_gap_eV": 7.27, "stable_charges": [4, 3, 2, 1, 0, -1, -2], "further_charges_may_be_stable": true, "transition_levels": [{"charges": "+4/+3", "above_valence_band_eV": 2.16, "below_conduction_band_eV": 5.11}, {"charges": "+3/+2", "above_valence_band_eV": 2.18, "below_conduction_band_eV": 5.09}, {"charges": "+2/+1", "above_valence_band_eV": 2.28, "below_conduction_band_eV": 4.98}, {"charges": "+1/0", "above_valence_band_eV": 2.38, "below_conduction_band_eV": 4.89}, {"charges": "0/-1", "above_valence_band_eV": 3.04, "below_conduction_band_eV": 4.22}, {"charges": "-1/-2", "above_valence_band_eV": 5.67, "below_conduction_band_eV": 1.59}]}, "structure": {"cell": {"a": 4.499, "b": 5.39, "c": 8.411}, "sites": [["Mg", "2a", 0, 0, 0], ["Mg", "4f", 0, 0.5, 0.1867], ["B", "4g", 0.4539, 0.2555, 0], ["O", "4g", 0.2508, 0.6793, 0], ["O", "8h", 0.2019, 0.7044, 0.3609]], "relaxed_in": "r²SCAN", "starting_structure": "a measured one from the Crystallography Open Database"}, "ground_state": {"method": "r²SCAN", "program": "our DFT code", "energy_above_hull_meV_per_atom": 0, "magnetic_order": "none"}, "notes_on_the_results": {"notes": ["Charges from +4 to −2 were calculated, in a supercell of 88 atoms whose images lie 10.0 Å apart. There, at one mean-value k-point, away from Γ, VASP relaxed 25 defect structures with PBEsol, and then, with r²SCAN, the best at each charge that the defect held. A relaxation stops, often at its first step in the second functional, once it is predicted to gain under 4 meV more in the first or 8 meV in the second, and that gain is counted. One that runs out of steps may have up to 50 meV left. The size correction (after Kumagai and Oba) uses a static permittivity of 7.0 to 7.4 by axis. Of two sites it is on the one that is lowest at a charge of −2, by 1.55 eV in PBEsol. Its other charges were started only there, and on another site its levels may differ.", "VASP then ran HSE06 on seven of the defect's structures and on the perfect cell, with the atoms held. Those are the states that were stable in r²SCAN or might become so, and the hybrid hasn't tested any other charge. The valence-band top is the perfect cell's highest level, moved by r²SCAN's step from its k-point to the true top, and the gap of 7.3 eV is HSE06's by our DFT code.", "As the Fermi level rises through the gap, the defect's charge goes from +4 to +3, then +2, then +1, then 0, then −1, then −2. (+4/+3) lies 2.16 eV above the valence-band top and 5.11 eV below the conduction-band bottom. (+3/+2) lies 2.18 eV above the valence-band top and 5.09 eV below the conduction-band bottom. (+2/+1) lies 2.28 eV above the valence-band top and 4.98 eV below the conduction-band bottom. (+1/0) lies 2.38 eV above the valence-band top and 4.89 eV below the conduction-band bottom. (0/−1) lies 3.04 eV above the valence-band top and 4.22 eV below the conduction-band bottom. (−1/−2) lies 5.67 eV above the valence-band top and 1.59 eV below the conduction-band bottom.", "Counting from the valence-band top, the study from r²SCAN's energies, in the same gap, has (+4/+2) at 2.05 eV; (+2/+1) at 2.20 eV; (+1/0) at 2.22 eV; (0/−1) at 3.06 eV; (−1/−2) at 5.79 eV.", "At a charge of −2, it has 2 B at 1.46 to 1.66 Å and 3 Mg at 2.11 to 2.15 Å, where O had 1 B at 1.37 Å and 3 Mg at 2.06 to 2.16 Å, and lies 0.3 Å off the site. At a charge of −1, with one unpaired electron and 66% of the atoms' spin on one C, it has 2 B at 1.48 to 1.71 Å and 3 Mg at 2.20 to 2.26 Å, where O had 1 B at 1.37 Å and 3 Mg at 2.06 to 2.16 Å, and lies 0.3 Å off the site. At a charge of 0, it has 2 B at 1.48 to 1.70 Å and 2 Mg at 2.35 Å, where O had 1 B at 1.37 Å and 3 Mg at 2.06 to 2.16 Å (of which 1 Mg is now 2.41 Å away), and lies 0.4 Å off the site. At a charge of +1, with one unpaired electron and 64% of the atoms' spin on one C, it has 2 B at 1.52 to 2.24 Å, 1 O at 1.53 Å and 2 Mg at 2.27 Å, where O had 1 B at 1.37 Å and 3 Mg at 2.06 to 2.16 Å (of which 1 Mg is now 2.79 Å away), and lies 0.5 Å off the site, and one B atom has moved 0.7 Å off its site. At a charge of +2, it has 1 O at 1.33 Å and 1 B at 1.55 Å, where O had 1 B at 1.37 Å and 3 Mg at 2.06 to 2.16 Å (of which 3 Mg are now 2.35 to 3.21 Å away), and lies 0.9 Å off the site, and one B atom has moved 0.9 Å off its site.", "At a charge of +3, HSE06 leaves a force of 0.9 eV/Å, net of any in the perfect cell, on an atom, so that state might gain up to some tenths of an eV by relaxing.", "No charge more positive than +4 was calculated, though it may reach one, so a level may be missing. Only the nearest neighbours are listed, so longer bonds may be left out.", "The charges +3, +2 and +1 are stable by 0.05 eV at most, which is within this method's error, so they may not all be stable. In the study in r²SCAN, the last electron at a charge of −2 is bound hardly more deeply, if at all, than one that traps itself in the perfect crystal, which gains perhaps 1.39 eV with its self-interaction avoided. So it may belong or pass to the host, and that charge may not be stable. HSE06 often makes so wide a gap too narrow, by a few tenths of an eV or, in the widest, by over 2 eV, so levels may lie further from one edge or both than is given, and one just inside the true gap may be missed."], "on_the_method": {"known_error": "Only two deep acceptors' levels were checked, which were 0.06 and 0.13 eV deeper than measured."}}, "run_times": {"this_property": ["Our DFT code, r²SCAN single point (22 atoms, 48 k-points): 7 s on 4 vCPUs (AMD EPYC).", "Our DFT code, HSE06 single point with band energies (22 atoms, 32 k-points, bands at 1 k-point): 38 s on 16 vCPUs (AMD EPYC).", "Our DFT code, r²SCAN single point with band energies (22 atoms, 108 k-points, bands at 4 k-points): 11 s on 4 vCPUs (AMD EPYC).", "Our DFT code, r²SCAN DFPT Γ-point phonons, permittivity and Born charges with their ground state (22 atoms, 48 k-points, further k-points of its own for the field's response): 25 s on 16 vCPUs (AMD EPYC).", "pydefect, finite-size charge corrections, 36 runs: 2 to 3 s each on 4 vCPUs, summing to 79 s.", "Its runs, timed or not, include those on the perfect crystal, and the semilocal search for the defect's structures."]}}